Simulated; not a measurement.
{"formula": "NOClF4", "space_group": "I4cm", "property": "orbital make-up of the electronic states", "method": {"name": "r²SCAN+rVV10, with Löwdin's projections of the states", "program": "our DFT code", "known_error": "In our tests on 61 crystals, our DFT code and VASP agreed within 0.05 eV on a centre and 1 point on a share nine times in ten, but another choice of orbitals often changes a share by 10 to 60% of itself, and typically moves a centre by 0.1 eV, or by 0.3 for an early metal's d and 0.7 for a metal's p."}, "notes": ["Our DFT code projects the states on free atoms' orbitals, made orthogonal by Löwdin's method, and our own script averages over energy, so counts and shares are approximate.", "A shell's centre is the mean energy of the middle 80% of its filled states, over all its element's atoms, and its marks are the means around their 10% and 90% points. Its count includes its share of the bonds, so a formally empty shell has one too.", "Energies are from the valence-band top, and states are counted down to −12 eV. A shell may have gaps between its marks, so its centre is a mean and needn't be a level. Weight in a distant band can pull a mark far out, and the centre too.", "The shares of the highest filled and the lowest empty state are means over any states that are degenerate with them. Those within 0.3 eV can differ, since a flatter band nearby can outweigh that state.", "The rest of the states lies in shells that aren't named, such as most elements' outer s, or in no orbital, as between the atoms.", "The remaining notes are on the crystal's structure and ground state.", "In a crystal of molecules, the gap in r²SCAN+rVV10 was typically 35 to 45% narrower than by G₀W₀ in our tests."], "caution": "Some of these results are doubtful; see the notes after them.", "structure": {"cell": {"a": 6.019, "c": 10.552}, "sites": [["N", "4a", 0, 0, 0], ["Cl", "4b", 0.5, 0, 0.1707], ["O", "4a", 0, 0, 0.3979], ["F", "8c", 0.1444, 0.6444, 0.287], ["F", "8c", 0.1591, 0.6591, 0.0449]], "relaxed_in": "r²SCAN+rVV10", "starting_structure": "a calculated one from the Materials Project"}, "values": {"filled_shells": {"N 2p": {"electrons_per_atom": 2.4, "centre_eV": -8.17, "lower_mark_eV": -8.9, "upper_mark_eV": -5.5}, "Cl 3p": {"electrons_per_atom": 3.4, "centre_eV": -4.44, "lower_mark_eV": -6.9, "upper_mark_eV": -0.1}, "O 2p": {"electrons_per_atom": 3.8, "centre_eV": -8.93, "lower_mark_eV": -11.9, "upper_mark_eV": -5.7}, "F 2p": {"electrons_per_atom": 5.4, "centre_eV": -2.61, "lower_mark_eV": -5.9, "upper_mark_eV": -1.0}}, "shares_within_0.3_eV_of_the_valence_band_top_percent": {"F 2p": 49, "Cl 3p": 48, "O 2p": 2, "N 2p": 2, "the rest": 1}, "shares_within_0.3_eV_of_the_conduction_band_bottom_percent": {"N 2p": 57, "O 2p": 35, "F 2p": 4, "Cl 3p": 2, "the rest": 2}, "shares_of_the_highest_filled_state_percent": {"F 2p": 53, "Cl 3p": 46, "N 2p": 1, "the rest": 1}, "shares_of_the_lowest_empty_state_percent": {"N 2p": 57, "O 2p": 35, "Cl 3p": 4, "F 2p": 2, "the rest": 2}}, "ground_state": {"method": "r²SCAN+rVV10", "program": "our DFT code", "energy_above_hull_meV_per_atom": 0, "magnetic_order": "none"}, "notes_on_the_results": {"notes": ["What a shell has below the lowest energy that is counted, as in the 2s bands of N, O and F, is left out, so its count can be short. That limit may run through a band here, so the marks and centres of O 2p may depend on it."]}, "run_times": {"this_property": ["Our DFT code, r²SCAN+rVV10 single point with density of states (14 atoms, 5×5×5 k-mesh, 11×11×11 k-mesh for the density of states): 14 s on 16 vCPUs (AMD EPYC)."]}}